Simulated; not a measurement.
{"formula": "Li3Ce2NpS6", "space_group": "C2/m", "property": "magnetic ground state among collinear orders", "method": {"name": "r²SCAN", "program": "dft", "known_error": "On compounds of Ce, Yb and the actinides in our tests, it told rightly whether a magnet has a net moment or is an antiferromagnet in 29 of 41, and gave moments to 30 of 43 that have no magnetic order."}, "notes": ["The moments are spins alone, and a site's is that within a sphere whose radius is about 0.4 of its atom's shortest bond.", "The values with spin–orbit coupling rest on a further run, with no atom moved and the spins started along c. All the others leave it out. A small change in Ce's spin doesn't show that the coupling matters little.", "r²SCAN leaves the 4f electron of trivalent Ce at the Fermi level, which can make an insulator a metal. A partly filled 4f shell has several states in r²SCAN, and a calculation can end in one that is up to 0.1 eV per atom above the lowest.", "A partly filled 5f shell has several states in r²SCAN, and a calculation can end in one that is up to 0.1 eV per atom above the lowest, with another gap and another ranking of the magnetic orders.", "The moments on neptunium are the spins alone, without the orbital moment, which opposes the spin and is usually as large or larger. The real moments on neptunium, and their order, may be quite different, or they may vanish.", "The fillings of the 5f orbitals in these states weren't compared, so some of the difference between them may not be a coupling of the spins.", "r²SCAN puts the filled 5f levels of neptunium too high and the empty ones too low, so the real gap may be much wider than r²SCAN's.", "The moment on Ce is the spin alone, without the orbital moment, which opposes the spin and is usually larger."], "caution": "Some of these results are doubtful; see the notes after them.", "values": {"magnetic_order": "antiferromagnetic", "kind_of_order_is_decided_in_this_method": true, "net_moment_μB_per_formula_unit": 0.0, "site_moments_μB": {"Ce": [1.0, -1.0], "Np": [3.6, -3.6]}, "with_spin_orbit": {"sizes_of_spin_moments_μB": {"Ce": 0.99, "Np": 3.45}}, "without_it_on_the_same_k_points": {"sizes_of_spin_moments_μB": {"Ce": 1.0, "Np": 3.6}}, "list_of_orders": [{"order": "spins opposed in none of the Np–Np pairs at 6.60 Å, all at 7.04 Å, half at 7.08 Å and 1/3 of the Ce–Np pairs at 4.08 Å", "energy_meV_per_magnetic_atom": -42}, {"order": "the ground state's order (spins opposed in all of the Np–Np pairs at 6.60 Å, all at 7.04 Å, half at 7.08 Å and 1/3 of the Ce–Np pairs at 4.08 Å)", "energy_meV_per_magnetic_atom": -42}, {"order": "spins opposed in none of the Np–Np pairs at 6.60 Å, none at 7.04 Å, all at 7.08 Å and 1/3 of the Ce–Np pairs at 4.08 Å", "energy_meV_per_magnetic_atom": -42}, {"order": "Ce opposed to Np (spins opposed in none of the Np–Np pairs at 6.60 Å, none at 7.04 Å, none at 7.08 Å and all of the Ce–Np pairs at 4.08 Å)", "energy_meV_per_magnetic_atom": -35}, {"order": "parallel spins", "energy_meV_per_magnetic_atom": 0}]}, "structure": {"cell": {"a": 7.068, "b": 12.244, "c": 6.619, "beta": 110.8}, "sites": [["Li", "2a", 0, 0, 0], ["Li", "4g", 0, 0.3384, 0], ["Ce", "4h", 0, 0.1671, 0.5], ["Np", "2d", 0, 0.5, 0.5], ["S", "4i", 0.2553, 0, 0.7543], ["S", "8j", 0.2493, 0.3356, 0.755]], "relaxed_in": "r²SCAN", "starting_structure": "a calculated one from the Alexandria database"}, "ground_state": {"method": "r²SCAN", "program": "dft", "energy_above_hull_meV_per_atom": 35}, "notes_on_the_results": {"notes": ["By their coarse meshes of k-points, the list's energies can be several meV off.", "Np spins are opposed in all of the Np–Np pairs at 6.62 Å and in 2/3 at 7.07 Å. Ce spins are opposed in half of the Ce–Ce pairs at 4.08 Å and in all at 4.09 Å. The spins form (1 1 −1) layers 1.7 Å apart, three up and three down.", "This is the lowest state found from 13 collinear starts. The list's distances and energies, per Ce or Np atom, are from rougher runs with fewer k-points, on the structure relaxed from parallel spins. With the two compared states relaxed and with the full k-points, this state lies 43 meV per Ce or Np atom below parallel spins. The list leaves out further states, from −42 up."]}}